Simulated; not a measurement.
{"property": "core-level binding energies and their shifts (XPS)", "surface": "amorphous Si₃N₄ with 4.3 F and 4.3 NH per nm²", "species": "EtOH (ethanol), adsorbed whole. Its O is bonded to 1 Si of the surface. It donates 1 hydrogen bond.", "structure_from": "r²SCAN+rVV10 in our DFT code relaxed it, after a search with a learned potential. It's the lowest structure found in which the adsorbate stays whole, and its reactions, which may lead lower, weren't searched for. In that functional it lies at -0.75 eV from the clean slab and the free adsorbate.", "series": ["Core levels after adsorption of water and the alcohols, ROH, on amorphous Si₃N₄ with 4.3 F and 4.3 NH per nm², changing the group R"], "slab": "The slab was cut from a glass that learned NEP potentials quenched from the melt, and that r²SCAN+rVV10 relaxed to zero stress. Its lower part is held, and the cut bonds there are capped with H. The learned PET-MAD-S 1.6 annealed both the glass and the slab's top, and r²SCAN+rVV10 then chose among several forms. Here its cell has 31 Si, 41 N, 24 H, 5 F, 2 C and O in all, on 1.16 nm², which makes 0.86 of the added species per nm². This is one patch of 1.2 nm² of one glass, whose sites differ from each other and from other patches'. Its top has tetrahedra that share an edge, which may be unusually reactive. The clean face is metastable, as a rearranged form of a slab of 95 atoms lies about 1.7 eV lower in r²SCAN+rVV10.", "definition": "A binding energy is the energy that takes one electron out of that atom's core shell, with the other electrons relaxed and the nuclei held, as in the main line of an X-ray photoelectron spectrum (XPS). It counts from the clean face's vacuum level, with the substrate's own lines held where they are on the clean face, as spectra are aligned in practice. A measured spectrum counts from the sample's Fermi level, and so lies several eV lower, so it's the distances between the lines here, the substrate's included, that compare with one. A shift is this line less the other, so that a positive one is a higher binding energy. Its initial-state part is the change in the depth of the shell's Kohn–Sham level without a hole, and its final-state part is the rest, which is negative where the hole is better screened. Satellites, multiplets and vibrations are left out.", "method": "Plane-wave PAW DFT in VASP 6.6.1, in r²SCAN, HSE06 and PBEsol, all on that one structure, with a cutoff of 450 eV, real-space projectors, Gaussian smearing of 0.05 eV, the Γ point, and the Coulomb kernel cut off across the vacuum. The PAW files are Si_GW, N_GW, H, F, C and O. Each energy is the difference of two self-consistent total energies, with and without the hole (ΔSCF). The hole is spherical and has no spin, and the rest of the core is frozen. The runs have no spin. The electron leaves the slab. Our own classical correction turns the thin slab, with a hole in every cell, into a thick solid with one hole. It treats the hole as a charge in a layered dielectric (after Komsa and Pasquarello, Phys. Rev. Lett. 110, 095505, 2013), whose permittivity is the slab's own answer to a field in r²SCAN. With a hole the bands' fillings are held, with few or no empty bands, so VASP's warnings of too few bands and of their order are expected. The energy is minimised until a step gains under 3 meV, or for at most 16 steps (twice, if those still gain over 30), in PBEsol from the ground state's orbitals, and then in each other functional from the last one's. That aims at the state which grows out of the ground state, though where the hole pulls an empty level down, electrons can drift into it. Charges are Bader's, from critic2, and count the hole's own. They're only a rough guide to a shift, since a hole makes its atom's basin swell, and the border between two atoms of one element moves easily. So a species' gain of Bader electrons overstates what the hole draws from the slab, most of all where its atom is bonded to the surface. A bond here is a distance within about 0.4 Å of the sum of two covalent radii.", "scale": "The calculation gives only differences, so each functional is made to match one measured line of each element, which no shift depends on: O 1s at 539.9 eV in H2O gas (as given by Ozaki et al., 2016); C 1s at 290.84 eV in CH4 gas (as given by Wang and Chong, 2025); Si 2p3/2 at 107.1 eV in SiH4 gas (our estimate from the 107.3 eV that Ozaki et al., 2016 give for Si 2p, which we take for the doublet's centre); N 1s at 405.52 eV in NH3 gas (as given by Jana and Herbert, 2023).", "known_errors": "Our lab check was on OH, water and small molecules on oxides, half of them on TiO₂. r²SCAN missed 14 measured shifts between two lines of one element in one sample by 0.30 eV on average, or 11% of their mean size (HSE06 by 0.31 eV and PBEsol by 0.29 eV), and by 1.1 at most, and had the right sign in 14 of the 14 of 0.2 eV or more. It missed 4 distances between lines of unlike elements by 0.34 eV on average, or 0.16% (HSE06 by 0.26 eV and PBEsol by 0.53 eV), and by 0.5 at most. That met our own marks. It had no case like this one, with such a species on this sort of substrate, so these values' errors may be larger. On the molecules by which we chose the PAW files, r²SCAN's shifts differed on average from those of all-electron PySCF, whose whole core relaxes, by 0.03 eV for O (2%; 8 molecules; 0.05 eV in the final-state part alone), 0.05 eV for C (1%; 10 molecules; 0.03 eV in the final-state part alone), 0.18 eV for Si (7%; 6 molecules; 0.11 eV in the final-state part alone) and 0.04 eV for N (1%; 8 molecules; 0.02 eV in the final-state part alone). In tests on a few insulators and semiconductors, a line moved by 0.03 eV on average and 0.16 at most with the holes twice as far apart, at the same coverage (21 holes, in PBEsol); by 0.03 eV on average and 0.10 at most with a thicker slab (9 holes, in PBEsol); by 0.01 eV on average and 0.08 at most with a finer k-mesh (15 holes, in PBEsol); by 0.03 eV on average and 0.13 at most with a cutoff of 600 eV and exact projectors (9 holes, in r²SCAN). Between our thin slabs of one compound, the distance of the substrate's own lines from each other varies by up to about 0.4 eV (0.7 in SrTiO₃). No shift of a surface species from a free molecule was checked against measurements, and such a one also has the error of the face's vacuum level. The lines are for this coverage, and include the field of the species in the other cells. In three PBEsol tests outside metals, a quarter of the coverage moved a line by 0.14 to 0.37 eV, or 14 to 27% of the species' change to the vacuum level. A line also depends on its structure: bonds 0.02 Å shorter moved one molecule's Hf 4f by 0.22 eV.", "substrate": {"about": "Its own lines are of a hole on one atom near the clean slab's middle, which is only 5 Å under its outermost atoms, moved by their initial-state shifts to the mean of that element's atoms there.", "binding_energy_eV": {"Si 2p3/2": {"r²SCAN": 107.01, "HSE06": 107.09, "PBEsol": 106.86}, "N 1s": {"r²SCAN": 402.81, "HSE06": 402.91, "PBEsol": 402.93}}, "standard_deviation_of_those_atoms'_levels_in_r²SCAN_eV": {"Si": 0.25, "N": 0.38}, "electronic_permittivity_in_the_slab's_middle_in_r²SCAN": 4.1, "change_of_the_vacuum_level_from_the_clean_face's_in_r²SCAN_eV": -0.58}, "lines": [{"line": "O 1s", "atom": "O1", "which_is": "O in EtOH, bonded to H and C, and to Si of the surface", "atoms_like_it_with_itself": 1, "bond_lengths_ang": {"H": [0.99], "C": [1.46], "surface Si": [1.99]}, "hydrogen_bonds": ["donated to N, 1.84 Å from the H"], "height_over_the_clean_face's_outermost_heavy_atom_ang": 0.0, "binding_energy_eV": {"r²SCAN": 538.69, "HSE06": 538.72, "PBEsol": 538.71}, "shifts": [{"from": "free EtOH's O bonded to H and C", "eV": {"r²SCAN": -0.07, "HSE06": -0.04, "PBEsol": -0.13}, "initial-state_part_in_r²SCAN_eV": 1.99, "final-state_part_in_r²SCAN_eV": -2.06}], "in_r²SCAN": {"bader_charge_without_and_with_the_hole_e": [-1.3, -0.8], "species'_gain_of_bader_electrons_with_the_hole": 0.19, "correction_for_the_hole's_images_already_included_eV": 2.54}}, {"line": "C 1s", "atom": "C2", "which_is": "C in EtOH, bonded to 2 H, O and C", "atoms_like_it_with_itself": 1, "bond_lengths_ang": {"H": [1.09, 1.09], "O": [1.46], "C": [1.51]}, "height_over_the_clean_face's_outermost_heavy_atom_ang": 1.2, "binding_energy_eV": {"r²SCAN": 292.21, "HSE06": 292.28, "PBEsol": 292.13}, "shifts": [{"from": "free EtOH's C bonded to 2 H, O and C", "eV": {"r²SCAN": -0.13, "HSE06": -0.1, "PBEsol": -0.22}, "initial-state_part_in_r²SCAN_eV": 1.16, "final-state_part_in_r²SCAN_eV": -1.29}], "in_r²SCAN": {"bader_charge_without_and_with_the_hole_e": [0.42, -0.62], "species'_gain_of_bader_electrons_with_the_hole": 0.14, "correction_for_the_hole's_images_already_included_eV": 2.74}}, {"line": "C 1s", "atom": "C3", "which_is": "C in EtOH, bonded to 3 H and C", "atoms_like_it_with_itself": 1, "bond_lengths_ang": {"H": [1.09, 1.09, 1.09], "C": [1.51]}, "height_over_the_clean_face's_outermost_heavy_atom_ang": 1.5, "binding_energy_eV": {"r²SCAN": 290.77, "HSE06": 290.79, "PBEsol": 290.72}, "shifts": [{"from": "free EtOH's C bonded to 3 H and C", "eV": {"r²SCAN": 0.04, "HSE06": 0.05, "PBEsol": -0.05}, "initial-state_part_in_r²SCAN_eV": 1.14, "final-state_part_in_r²SCAN_eV": -1.1}], "in_r²SCAN": {"bader_charge_without_and_with_the_hole_e": [0.09, -1.09], "species'_gain_of_bader_electrons_with_the_hole": 0.1, "correction_for_the_hole's_images_already_included_eV": 2.81}}, {"line": "Si 2p3/2", "atom": "Si4", "which_is": "surface Si bonded to 4 N, and to O of the species", "atoms_like_it_with_itself": 1, "bond_lengths_ang": {"N": [1.73, 1.78, 1.82, 1.85], "species O": [1.99]}, "height_over_the_clean_face's_outermost_heavy_atom_ang": -1.6, "binding_energy_eV": {"r²SCAN": 107.13, "HSE06": 107.21, "PBEsol": 106.97}, "shifts": [{"from": "the substrate's own line", "eV": {"r²SCAN": 0.11, "HSE06": 0.12, "PBEsol": 0.11}, "initial-state_part_in_r²SCAN_eV": 0.07, "final-state_part_in_r²SCAN_eV": 0.04}], "in_r²SCAN": {"bader_charge_without_and_with_the_hole_e": [3.08, 2.92], "correction_for_the_hole's_images_already_included_eV": 2.28}}], "agreement_of_the_functionals": {"shifts_whose_sign_they_agree_on": 1, "shifts_whose_sign_they_disagree_on": 0, "other_shifts_within_0.1_eV_of_zero_in_one_or_more": 3, "their_mean_span": "0.08 eV, where the shifts are nearly zero"}, "clean_face's_top_atoms'_binding_energies_in_r²SCAN_eV": ["Si bonded to F and 3 N, 2.2 Å deep: 107.42", "Si bonded to F and 3 N, 1.5 Å deep: 107.99", "Si bonded to 4 N, 3.0 Å deep: 107.02"], "structure": {"about": "In Å, with z along the outward normal. The atoms with lines are numbered, and the rest of the species and the slab's nearest atoms follow.", "cell_ang": [[10.728, 0.0, 0.0], [0.593, 10.854, 0.0], [0.0, 0.0, 22.0]], "atoms": ["O1 0.00 0.00 0.00", "C2 -0.05 0.71 1.27", "C3 1.26 1.39 1.57", "Si4 -1.14 0.61 -1.52", "H 1.46 2.18 0.84", "H 2.09 0.68 1.56", "H 1.22 1.85 2.56", "H -0.30 -0.04 2.02", "H -0.87 1.43 1.20", "H 0.90 0.10 -0.41", "N -2.55 0.05 -0.67", "N -0.44 2.23 -1.31", "N -0.27 -0.65 -2.50", "N 1.85 0.62 -1.90", "N -2.32 1.03 -2.88", "H 2.80 0.85 -1.63", "H -2.48 -0.68 0.02", "Si -3.39 -0.10 -2.17", "Si 0.97 2.06 -2.35", "Si 1.40 -0.71 -2.99", "N 0.08 1.92 -3.83", "Si -1.35 -1.56 -3.51", "Si -1.49 3.61 -1.43", "F -1.96 4.01 0.03", "F 3.73 -1.08 -0.79", "N -2.94 -1.60 -2.89", "Si -2.89 2.41 -3.70", "N 1.99 3.44 -2.42"]}, "run_times": ["the ground state of a slab in VASP, in PBEsol and then r²SCAN and then HSE06, with its answer to a field (104 atoms): 536 s on 16 vCPUs (Intel Xeon).", "a core hole of a slab in VASP, in PBEsol and then r²SCAN and then HSE06, 4 runs (104 atoms): 266 to 375 s each on 16 vCPUs (AMD EPYC, Intel Xeon)."]}